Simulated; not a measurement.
{"formula": "Ho3Ir", "space_group": "Pnma", "property": "optical response and colour of a metal", "method": {"name": "r²SCAN", "program": "our DFT code", "known_error": "In our tests on 21 metals, its reflectance near 633 nm missed the measured one by 4 percentage points in the median, but by 19 to 28 in copper, TiN and AuAl₂, and in an earlier test by 38 in VN."}, "notes": ["The spectrum is that of independent particles, without local fields or spin–orbit coupling. The free electrons' damping isn't calculated, but taken as 0.1 eV. The transitions between bands are smeared by 0.1 eV, and their lifetimes, which would smooth peaks and dips, are left out.", "A reflectance is a flat surface's at normal incidence, and the colour is that of its mirror reflection in daylight. They and ε are means over polarisations. The film is free-standing and has that mean ε, and the sunlight is AM1.5G. The sphere is far smaller than the wavelength, and a value for a range is a mean over photon energy. The dip is the lowest clear local minimum from 390 to 750 nm, and its place is only rough.", "The 4f electrons of Ho are held in the core, so every transition from or to them is missing.", "The lowest plasmon is taken as the first energy at which ε₁ rises through zero with an ε₂ under 2, or under 5 if that zero is sharp. The strongest peak of energy loss can lie far higher. Over 8 eV ε₁ often grazes zero, so the plasmon can be many eV wide, and another zero could have counted. Its energy hasn't been tested against measurement.", "The remaining notes are on the crystal's structure and ground state.", "Ho is calculated as trivalent, with its 4f electrons held in the core, so their moment and levels are left out. Its PAW file is pslibrary's, regenerated with an added f projector that was set by agreement with VASP.", "The ground state's values with spin–orbit coupling are our DFT code's without it, plus the changes that VASP finds in r²SCAN, since our DFT code can't add it with our PAW files that hold 4f electrons in the core."], "structure": {"cell": {"a": 7.161, "b": 9.101, "c": 6.386}, "sites": [["Ho", "4c", 0.0364, 0.25, 0.1264], ["Ho", "8d", 0.1753, 0.0625, 0.6771], ["Ir", "4c", 0.3868, 0.25, 0.9616]], "relaxed_in": "r²SCAN", "starting_structure": "a calculated one from the Materials Project"}, "values": {"unscreened_plasma_energy_of_free_electrons_eV": 1.92, "least_unscreened_plasma_energy_over_polarisations_eV": 1.85, "polarisation_of_plasmon_and_onset": "none, as they are those of the mean ε", "lowest_plasmon_eV": 13.39, "interband_onset_eV": null, "reflectance_percent": {"450 nm": 45, "550 nm": 48, "633 nm": 52, "650 nm": 53}, "permittivity_at_633_nm": {"ε1": -1.2, "ε2": 18}, "dip_in_reflectance": {"wavelength_nm": 480, "reflectance_percent": 44}, "interband_ε2": {"0.5 eV": 75, "0.75 eV": 44, "1 eV": 35, "1.25 eV": 24, "1.5 eV": 20, "2 eV": 17, "3 eV": 14, "5 eV": 6.9}, "plasmonic_quality_−ε1/ε2_at_633_nm": 0.07, "colour_CIELAB": {"L*": 75, "a*": 2, "b*": 4, "C*": 5}, "sunlight_absorbed_by_an_opaque_piece_percent": 45, "daylight_through_a_10_nm_film_percent": 30, "width_of_hyperbolic_range_eV": 0.0, "absorption_of_a_small_sphere_in_water_um2_per_um3": {"400 to 700 nm": 17, "700 to 1350 nm": 6.3}, "mean_interband_ε2_from_800_to_2500_nm": 36}, "ground_state": {"method": "r²SCAN", "program": "our DFT code", "energy_above_hull_meV_per_atom": 0, "magnetic_order_without_4f_moments": "none"}, "notes_on_the_results": {"notes": ["The free electrons' plasma energy is 1.92 eV (1.9 along a, 1.8 along b and 2.0 along c). The mean ε₁ first rises through zero at 1.45 eV, but with an ε₂ of 20 that is too damped to count as a plasmon. The lowest zero that is sharp, or has little loss, is the plasmon at 13.39 eV.", "The mean ε₂ of the transitions between bands is already over 1 at 0.3 eV, the lowest energy that is looked at, so no onset is given. A clear window, in which it stays under 1 just above the plasmon, is looked for only where the plasmon lies under 5 eV.", "At 633 nm, by axis, ε is −1.7 + 25i along a, −2.2 + 17i along b and 0.29 + 12i along c. Depending on the polarisation, it reflects 58% along a, 54% along b and 45% along c, a contrast of 13 points.", "The absorption of a small sphere of it in water has no strong, clear peak between 0.5 and 5 eV, but rises to 76 μm² per μm³ by 5 eV. The sphere's plasmon needs ε₁ near −3.5 and a small ε₂.", "From 1.94 eV to 2.70 eV, ε₁ is negative for one polarisation and positive for another, and that is the widest of several such stretches. But to count as hyperbolic it has to be larger in size than ε₂ in both, and no such range is 0.05 eV wide. Within that stretch it comes nearest at 2.43 eV, where ε is −2.9 + 14i along a, 2.7 + 12i along b and 1.2 + 12i along c."]}, "run_times": {"this_property": ["Our DFT code, r²SCAN single point with independent-particle optics (16 atoms, 144 k-points, 195 empty bands): 66 min on 4 vCPUs (AMD EPYC)."]}}